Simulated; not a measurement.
{"formula": "CaV2O6", "space_group": "C2/m", "property": "point defect", "of": {"defect": "V on Ca's site"}, "method": {"name": "HSE06 supercell at one k-point, with the atoms held where r²SCAN left them after a search in PBEsol, and corrected for its size", "program": "VASP 6.6.1, with our DFT code for the band gap and the permittivities, and pydefect 0.10.1 for the correction"}, "notes": ["Charges from +3 to −3 were calculated, in a supercell of 54 atoms whose images lie 9.5 Å apart. There, at one mean-value k-point, away from Γ, VASP relaxed 38 defect structures with PBEsol, and then, with r²SCAN, the best at each charge that the defect held. A relaxation stops, often at its first step in the second functional, once it is predicted to gain under 4 meV more in the first or 8 meV in the second, and that gain is counted. One that runs out of steps may have up to 50 meV left. The size correction (after Kumagai and Oba) uses a static permittivity of 7.4 to 17.5 by axis.", "VASP then ran HSE06 on five of the defect's structures and on the perfect cell, with the atoms held. Those are the states that were stable in r²SCAN or might become so, with any other spin that lay lowest in PBEsol but that neither of the two could hold, and the hybrid hasn't tested any other charge. The valence-band top is the perfect cell's highest level, moved by r²SCAN's step from its k-point to the true top, and the gap of 4.5 eV is HSE06's by our DFT code.", "Where V has a partly filled d or f shell, its levels are less sure, since its structures and spins come from semilocal functionals, and a hybrid too can misplace such a shell.", "Only the nearest neighbours are listed, so longer bonds may be left out.", "The remaining notes are on the crystal's structure and ground state.", "A crystal with this formula and space group has been made, but this one began from another, predicted structure, and needn't have the same arrangement of atoms.", "In our tests on thirteen oxides of pentavalent V, the gap in r²SCAN was from 13% narrower than the measured one to 30% wider, and more often wider."], "caution": "Some of these results are doubtful; see the notes after them.", "structure": {"cell": {"a": 10.111, "b": 3.636, "c": 7.131, "beta": 103.51}, "sites": [["Ca", "2a", 0, 0, 0], ["V", "4i", 0.2362, 0, 0.6712], ["O", "4i", 0.0901, 0, 0.7282], ["O", "4i", 0.246, 0, 0.3964], ["O", "4i", 0.36, 0, 0.874]], "relaxed_in": "r²SCAN", "starting_structure": "a calculated one from the Alexandria database"}, "values": {"host_band_gap_eV": 4.51, "stable_charges": [3, 2, 1, 0, -1], "transition_levels": [{"charges": "+3/+2", "above_valence_band_eV": 0.8, "below_conduction_band_eV": 3.7}, {"charges": "+2/+1", "above_valence_band_eV": 1.89, "below_conduction_band_eV": 2.61}, {"charges": "+1/0", "above_valence_band_eV": 3.47, "below_conduction_band_eV": 1.04}, {"charges": "0/-1", "above_valence_band_eV": 3.71, "below_conduction_band_eV": 0.8}]}, "ground_state": {"method": "r²SCAN", "program": "our DFT code", "energy_above_hull_meV_per_atom": 0, "magnetic_order": "none"}, "notes_on_the_results": {"notes": ["As the Fermi level rises through the gap, the defect's charge goes from +3 to +2, then +1, then 0, then −1. (+3/+2) lies 0.80 eV above the valence-band top and 3.70 eV below the conduction-band bottom. (+2/+1) lies 1.89 eV above the valence-band top and 2.61 eV below the conduction-band bottom. (+1/0) lies 3.47 eV above the valence-band top and 1.04 eV below the conduction-band bottom. (0/−1) lies 3.71 eV above the valence-band top and 0.80 eV below the conduction-band bottom.", "Counting from the valence-band top, the study from r²SCAN's energies, in the same gap, has (+3/+2) at 1.31 eV; (+2/+1) at 2.10 eV; (+1/0) at 3.17 eV; (0/−1) at 3.73 eV.", "At a charge of +3, it has 6 O at 1.75 to 2.14 Å, where Ca had 6 O at 2.34 Å. At a charge of +2, with one unpaired electron and 77% of the atoms' spin on one V, it has 6 O at 1.80 to 2.12 Å, where Ca had 6 O at 2.34 Å. At a charge of +1, with two unpaired electrons and 72% of the atoms' spin on one V, it has 6 O at 1.97 to 2.01 Å, where Ca had 6 O at 2.34 Å. At a charge of 0, with three unpaired electrons and 51% of the atoms' spin on one V, it has 6 O at 2.02 Å, where Ca had 6 O at 2.34 Å. At a charge of −1, with four unpaired electrons and 75% of the atoms' spin on three V, it has 6 O at 2.00 to 2.04 Å, where Ca had 6 O at 2.34 Å.", "At a charge of −1, HSE06 leaves a force of 2.6 eV/Å, net of any in the perfect cell, on an atom, so that state might gain up to some tenths of an eV by relaxing.", "The charge 0 is stable by only 0.12 eV, which is within this method's error, so it may not be stable at all. In such a compound of V, HSE06's gap may be too wide as well as too narrow, and the levels' depths err with it."], "on_the_method": {"known_error": "This sort of defect wasn't checked systematically, but donors' levels deeper than 0.1 eV were 0.3 eV from measured ones on average, and anion vacancies' 0.5 eV."}}, "run_times": {"this_property": ["Our DFT code, r²SCAN single point (9 atoms, 100 k-points): 7 s on 4 vCPUs (AMD EPYC).", "Our DFT code, HSE06 single point with band energies (9 atoms, 50 k-points, bands at 4 k-points): 43 s on 16 vCPUs (AMD EPYC).", "Our DFT code, r²SCAN single point with band energies (9 atoms, 162 k-points, bands at 4 k-points): 7 s on 4 vCPUs (AMD EPYC).", "Our DFT code, r²SCAN DFPT Γ-point phonons, permittivity and Born charges with their ground state (9 atoms, 100 k-points, further k-points of its own for the field's response): 17 s on 16 vCPUs (AMD EPYC).", "pydefect, finite-size charge corrections, 42 runs: 2 to 4 s each on 4 vCPUs, summing to 1.7 min.", "Its runs, timed or not, include those on the perfect crystal, and the semilocal search for the defect's structures."]}}